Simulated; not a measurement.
{"formula": "Ta3S4", "space_group": "P6_3/m", "property": "band gap", "method": {"name": "HSE06, without phonons or spin–orbit coupling, but for the values that name the coupling", "program": "dft", "known_error": "In our tests HSE06 closed several narrow gaps, of up to 0.3 eV, and an optical one of 0.75 eV. A zero can also be false where the real crystal has a lower symmetry."}, "notes": ["The calculation keeps the crystal's symmetry, so it could miss a gap that needs orbitals or charges to order, or atoms to pair."], "structure": {"cell": {"a": 9.634, "c": 3.34}, "sites": [["Ta", "6h", 0.4846, 0.1099, 0.25], ["S", "2c", "1/3", "2/3", 0.25], ["S", "6h", 0.3461, 0.2851, 0.25]], "relaxed_in": "r²SCAN", "starting_structure": "a calculated one from the Open Quantum Materials Database"}, "values": {"band_gap_eV": 0.0, "band_gap_with_spin_orbit_eV": 0.0}, "ground_state": {"method": "r²SCAN", "program": "dft", "energy_above_hull_meV_per_atom": 21, "band_gap_eV": 0.0, "band_gap_with_spin_orbit_eV": 0.0, "magnetic_order": "none"}, "notes_on_the_results": {"notes": ["When HSE06 is made self-consistent with spin–orbit coupling, there is still no gap."]}, "run_times": {"this_property": ["HSE06 single point with band energies (14 atoms, 72 k-points, bands at 5 k-points): 1.9 min on 16 vCPUs (AMD EPYC).", "HSE06 single point (14 atoms, 72 k-points): 47 s on 16 vCPUs (AMD EPYC).", "r²SCAN+SOC single point with band energies (14 atoms, 160 k-points, with a search for the band edges over many further k-points): 15 s on 16 vCPUs (AMD EPYC).", "HSE06+SOC single point with band energies (14 atoms, 72 k-points, bands at 1 k-point): 5.3 min on 32 vCPUs (AMD EPYC).", "Together these used 3.6 vCPU-hours."]}}